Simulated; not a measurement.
{"series": "Exchange of H in AlHMe2 with a co-reactant, in the gas", "what_changes": "the co-reactant", "about": "These values are gathered from the members' own records, and the series may have further members that aren't given here. A pair of members is compared in the methods that have both. The methods disagree on it if two put it in opposite orders, each by more than any stated margin, and it's otherwise too close to tell if one is within that margin. Signs are counted likewise. A percentage is null where the mean size is within the margin. Agreement between methods doesn't show that they're right.", "quantities": [{"quantity": "the reaction's enthalpy at 298 K, in kJ/mol", "methods_and_checks": ["Single points, in Gaussian bases, on PBE0-D3(BJ) structures, with shared vibrational and spin–orbit terms. CCSD(T) is in a triple-zeta basis, with MP2's correction to quadruple zeta. A member may never have been made. The check that follows covers only the members that are marked as within it. On 30 measured exchange enthalpies (nearly all the mean, per ligand, of replacing all of a centre's halides, methyls or hydrides with HF or water), ωB97M-V is off by a mean of 5 kJ/mol (11%), and passes the marks that were set beforehand."], "members": [{"member": "HF, which leaves F on the centre and gives H–H", "note": "It's within the check.", "ωB97M-V": -182.3, "PBE0-D3(BJ)": -174.1, "r²SCAN-D4": -190.2, "ωB97M(2)": -181.3, "CCSD(T)": -184.8}, {"member": "NH3, which leaves NH2 on the centre and gives H–H", "ωB97M-V": -88.0, "PBE0-D3(BJ)": -83.0, "r²SCAN-D4": -93.4, "ωB97M(2)": -87.5, "CCSD(T)": -90.8}, {"member": "H2O, which leaves OH on the centre and gives H–H", "ωB97M-V": -130.5, "PBE0-D3(BJ)": -123.4, "r²SCAN-D4": -137.6, "ωB97M(2)": -130.1, "CCSD(T)": -133.2}], "agreement": {"margin": 4.0, "all methods": {"on_each_member's_sign": {"agree": 3, "disagree": 0}, "on_each_pair's_order": {"agree": 3, "disagree": 0}}, "PBE0-D3(BJ) against ωB97M-V": {"on_each_member's_sign": {"agree": 3, "disagree": 0}, "on_each_pair's_order": {"agree": 3, "disagree": 0}, "mean_difference": 6.77, "mean_absolute_difference_as_percent_of_the_mean_size": 5.1, "mean_absolute_difference_in_changes_between_members_as_percent_of_their_mean_size": 3.4}, "r²SCAN-D4 against ωB97M-V": {"on_each_member's_sign": {"agree": 3, "disagree": 0}, "on_each_pair's_order": {"agree": 3, "disagree": 0}, "mean_difference": -6.8, "mean_absolute_difference_as_percent_of_the_mean_size": 5.1, "mean_absolute_difference_in_changes_between_members_as_percent_of_their_mean_size": 2.7}, "ωB97M(2) against ωB97M-V": {"on_each_member's_sign": {"agree": 3, "disagree": 0}, "on_each_pair's_order": {"agree": 3, "disagree": 0}, "mean_difference": 0.633, "mean_absolute_difference_as_percent_of_the_mean_size": 0.5, "mean_absolute_difference_in_changes_between_members_as_percent_of_their_mean_size": 0.6}, "CCSD(T) against ωB97M-V": {"on_each_member's_sign": {"agree": 3, "disagree": 0}, "on_each_pair's_order": {"agree": 3, "disagree": 0}, "mean_difference": -2.67, "mean_absolute_difference_as_percent_of_the_mean_size": 2.0, "mean_absolute_difference_in_changes_between_members_as_percent_of_their_mean_size": 0.3}}}, {"quantity": "the saddle point's enthalpy over the separate reactants at 298 K, in kJ/mol", "methods_and_checks": ["Single points, in Gaussian bases, on PBE0-D3(BJ) structures, with shared vibrational and spin–orbit terms. CCSD(T) is in a triple-zeta basis, with MP2's correction to quadruple zeta. A member may never have been made. The check that follows covers only the members that are marked as within it. A check on 9 measured activation energies (of β-hydride elimination from alkyls of B, Al and Ga, and of the decay of SiH4, Si2H6 and GeH4) missed its marks, as only 5 gave a saddle in PBE0. With ωB97M-V added for such saddles, 9 of the same cases give one, and ωB97M-V is off by a mean of 10 kJ/mol (6.3%), and most on Si2H6, whose saddle lies under its products. Its changes between like molecules are 83% off, and too few are clear for a verdict. Any complex of the two reactants isn't calculated here. Where a Lewis acid meets a base such as NH3 or H2O, the barrier from their complex can be higher by 100 kJ/mol or more."], "members": [{"member": "HF, which leaves F on the centre and gives H–H", "note": "PBE0-D3(BJ) gave no saddle here that could be followed down to both sides, so for this barrier the structures and vibrations of the saddle and the reactants are ωB97M-V's. The saddle lies below the separate reactants, which first bind to each other.", "ωB97M-V": -39.8, "PBE0-D3(BJ)": -44.5, "r²SCAN-D4": -55.2, "ωB97M(2)": -35.5, "CCSD(T)": -34.0}, {"member": "NH3, which leaves NH2 on the centre and gives H–H", "ωB97M-V": 3.6, "PBE0-D3(BJ)": -10.0, "r²SCAN-D4": -19.5, "ωB97M(2)": 6.9, "CCSD(T)": 5.3}, {"member": "H2O, which leaves OH on the centre and gives H–H", "note": "The saddle lies below the separate reactants, which first bind to each other.", "ωB97M-V": -24.8, "PBE0-D3(BJ)": -34.1, "r²SCAN-D4": -46.6, "ωB97M(2)": -21.3, "CCSD(T)": -21.7}], "agreement": {"margin": 4.0, "all methods": {"on_each_member's_sign": {"agree": 2, "disagree": 1}, "on_each_pair's_order": {"agree": 3, "disagree": 0}}, "PBE0-D3(BJ) against ωB97M-V": {"on_each_member's_sign": {"agree": 2, "disagree": 0, "too_close_to_tell": 1}, "on_each_pair's_order": {"agree": 3, "disagree": 0}, "mean_difference": -9.2, "mean_absolute_difference_as_percent_of_the_mean_size": 40.5, "mean_absolute_difference_in_changes_between_members_as_percent_of_their_mean_size": 20.5}, "r²SCAN-D4 against ωB97M-V": {"on_each_member's_sign": {"agree": 2, "disagree": 0, "too_close_to_tell": 1}, "on_each_pair's_order": {"agree": 3, "disagree": 0}, "mean_difference": -20.1, "mean_absolute_difference_as_percent_of_the_mean_size": 88.4, "mean_absolute_difference_in_changes_between_members_as_percent_of_their_mean_size": 17.7}, "ωB97M(2) against ωB97M-V": {"on_each_member's_sign": {"agree": 2, "disagree": 0, "too_close_to_tell": 1}, "on_each_pair's_order": {"agree": 3, "disagree": 0}, "mean_difference": 3.7, "mean_absolute_difference_as_percent_of_the_mean_size": 16.3, "mean_absolute_difference_in_changes_between_members_as_percent_of_their_mean_size": 2.3}, "CCSD(T) against ωB97M-V": {"on_each_member's_sign": {"agree": 2, "disagree": 0, "too_close_to_tell": 1}, "on_each_pair's_order": {"agree": 3, "disagree": 0}, "mean_difference": 3.53, "mean_absolute_difference_as_percent_of_the_mean_size": 15.5, "mean_absolute_difference_in_changes_between_members_as_percent_of_their_mean_size": 9.4}}}]}